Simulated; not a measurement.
{"formula": "C10H18N2O6", "space_group": "P2_1", "property": "effective masses", "method": {"name": "r²SCAN+rVV10 without spin–orbit coupling or phonons, as the bare bands' conductivity masses, averaged over each edge's carriers at 300 K", "program": "The DFT code and BoltzTraP2 26.3.1"}, "notes": ["A carrier's mass is the harmonic mean over directions.", "The distance to the next band is the least at one k-point, among the states within 0.1 eV of the edge.", "A density-of-states mass gives the effective density of states at 300 K, and can lie under the conductivity mass where a band isn't parabolic.", "Values are capped at 50 mₑ. A heavier mass is only rough, and the interpolation's noise can make it far too light.", "Coordinates of k are in the reciprocal axes of the conventional cell.", "The remaining notes are on the crystal's structure and ground state.", "In a crystal of molecules, the gap in r²SCAN+rVV10 was typically 35 to 45% narrower than by G₀W₀ in our tests."], "structure": {"cell": {"a": 9.571, "b": 6.788, "c": 9.962, "beta": 115.53}, "sites": [["C", "2a", 0.0094, 0, 0.0215], ["C", "2a", 0.0099, 0.976, 0.1555], ["C", "2a", 0.1235, 0.9446, 0.9636], ["C", "2a", 0.1264, 0.8751, 0.2906], ["C", "2a", 0.2446, 0.3586, 0.5599], ["C", "2a", 0.305, 0.4214, 0.723], ["C", "2a", 0.3376, 0.3278, 0.3538], ["C", "2a", 0.3684, 0.4065, 0.507], ["C", "2a", 0.4275, 0.3397, 0.1506], ["C", "2a", 0.4604, 0.4019, 0.3072], ["H", "2a", 0.0237, 0.452, 0.52], ["H", "2a", 0.0885, 0.5335, 0.8295], ["H", "2a", 0.0457, 0.4347, 0.3615], ["H", "2a", 0.0898, 0.5737, 0.0634], ["H", "2a", 0.1248, 0.6209, 0.4757], ["H", "2a", 0.2162, 0.2016, 0.5479], ["H", "2a", 0.2232, 0.3753, 0.2713], ["H", "2a", 0.2542, 0.8288, 0.157], ["H", "2a", 0.337, 0.1664, 0.3549], ["H", "2a", 0.3199, 0.4049, 0.0693], ["H", "2a", 0.3527, 0.8116, 0.8389], ["H", "2a", 0.3795, 0.5669, 0.5065], ["H", "2a", 0.4177, 0.1797, 0.1376], ["H", "2a", 0.4154, 0.048, 0.8568], ["H", "2a", 0.4249, 0.849, 0.6148], ["H", "2a", 0.487, 0.8886, 1.0042], ["H", "2a", 0.4788, 0.349, 0.589], ["H", "2a", 0.4644, 0.5627, 0.3129], ["O", "2a", 0.0948, 0.9846, 0.8337], ["O", "2a", 0.1016, 0.8743, 0.4048], ["O", "2a", 0.2436, 0.7923, 0.287], ["O", "2a", 0.2525, 0.8573, 0.0506], ["O", "2a", 0.2614, 0.5852, 0.7481], ["O", "2a", 0.3999, 0.3058, 0.8171], ["N", "2a", 0.1002, 0.4717, 0.4724], ["N", "2a", 0.4469, 0.9036, 0.8893]], "relaxed_in": "r²SCAN+rVV10", "starting_structure": "a measured one from the Crystallography Open Database"}, "values": {"electron_mass_mₑ": 17, "electron_masses_by_direction_mₑ": {"along b": 5.9, "at 10° from c": "over 50", "at 10° from the normal to the bc plane": "over 50"}, "electron_density_of_states_mass_mₑ": 11, "effective_density_of_conduction_states_at_300_K_per_cm3": 9.7e+20, "conduction_bottom_at": "zone-boundary point k = (0.5, 0, −0.5)", "distance_to_the_next_conduction_band_eV": 0.1, "hole_mass_mₑ": 29, "hole_masses_by_direction_mₑ": {"along b": 13, "at 4° from c": "over 50", "at 4° from the normal to the bc plane": "over 50"}, "hole_density_of_states_mass_mₑ": 22, "effective_density_of_valence_states_at_300_K_per_cm3": 2.7e+21, "valence_top_at": "zone-boundary point k = (0, 0.5, 0.5)", "distance_to_the_next_valence_band_eV": 0.0}, "ground_state": {"method": "r²SCAN+rVV10", "program": "dft", "energy_above_hull_meV_per_atom": 123, "magnetic_order": "none"}, "notes_on_the_results": {"notes": ["Electrons, whose edge lies at the zone-boundary point k = (0.5, 0, −0.5): 5.86 mₑ along b, 150 at 10° from c and 530 at 10° from the normal to the bc plane, with a harmonic mean of 16.7. Their density-of-states mass, with all bands and valleys, is 11.5 mₑ. At the edge's own wavevector, the next band lies 0.40 eV higher. Among the states within 0.1 eV of the edge, that vertical distance falls to about 0.10 eV.", "Holes, whose edge lies at the zone-boundary point k = (0, 0.5, 0.5): 12.7 mₑ along b, 71 at 4° from c and 96 at 4° from the normal to the bc plane, with a harmonic mean of 29.1. Their density-of-states mass, with all bands and valleys, is 22.5 mₑ. Two bands meet at the edge, to within 5 meV.", "The remaining notes are on the crystal's structure and ground state.", "Its volume ends 5% smaller than in the measured structure from which it began. The calculation leaves out thermal and zero-point expansion."], "on_the_method": {"known_error": "We have no test on crystals of molecules or on bands as narrow as its electrons' and holes', whose masses depend strongly on the functional, and whose real carriers often hop as small polarons."}}, "run_times": {"this_property": ["r²SCAN+rVV10 single point with band energies, 6 runs (72 atoms, 24 k-points): from 15 s (bands at 1 k-point) to 3.9 min (bands at 320 k-points) on 16 vCPUs, summing to 9.8 min.", "BoltzTraP2, band interpolation and Boltzmann transport (72 atoms, 10 bands, 370 irreducible k-points): 4 s on 4 vCPUs (AMD EPYC).", "Together these used 2.6 vCPU-hours."]}}